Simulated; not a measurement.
{"formula": "MoTe2", "space_group": "P6_3/mmc", "property": "Seebeck coefficient against doping and temperature", "of": {"carriers": "holes"}, "method": {"name": "Boltzmann equation at a constant relaxation time, on HSE06's bands with spin–orbit coupling, as our own script fitted them to its levels and r²SCAN's", "program": "The DFT code and BoltzTraP2 26.3.1", "known_error": "In our tests on 16 doped crystals with gaps under 1 eV in r²SCAN, it missed 66 measured coefficients by 20 μV/K in the median, and nine in ten by under 70. Our checks add no k-points between the lines that a note describes, so a value can occasionally be off by several times what they show, above all where many bands cross near an edge, as in a supercell."}, "notes": ["Each mass is that of one parabolic band with as many holes and the same conductivity or Seebeck coefficient. Those are of the holes alone, and count the undoped crystal's own among them.", "The values without an axis are for grains of all orientations side by side.", "While one sign of carrier conducts, the coefficient depends on how the relaxation time changes with energy, and not on its length. The second set of values has scattering in proportion to the density of states, which in doped crystals missed measurements by more, nearly always falling short, and sometimes had the wrong sign.", "The highest power factor is sought among the dopings of 10¹⁷ to 10²¹ per cm³ that give the coefficient the carriers' own sign, and leave the Fermi level within 0.5 eV of the gap.", "Doping only moves the Fermi level in the static crystal's bands, which is crude at 10²¹ per cm³. Phonon drag and polarons are left out, and whether the crystal can be so doped or so heated isn't calculated.", "The remaining notes are on the crystal's structure and ground state.", "Without spin–orbit coupling, a narrow gap in r²SCAN+rVV10 of a compound of Sb, Te, Hg or Tl can be too wide as well as too narrow."], "caution": "Some of these results are doubtful; see the notes after them.", "values": {"net_doping_per_cm3": [1e+18, 1e+19, 1e+20, 1e+21], "seebeck_coefficient_microvolt_per_K": {"300 K": [576, 379, 193, 51], "600 K": [665, 467, 272, 103], "900 K": [555, 520, 326, 148]}, "seebeck_coefficient_with_scattering_by_density_of_states_microvolt_per_K": {"300 K": [512, 317, 146, 22], "600 K": [612, 414, 222, 53], "900 K": [519, 462, 268, 87]}, "seebeck_coefficient_by_axis_microvolt_per_K": {"a": {"300 K": [578, 381, 194, 51], "600 K": [666, 468, 273, 105], "900 K": [593, 523, 328, 152]}, "c": {"300 K": [566, 369, 186, 52], "600 K": [657, 459, 265, 87], "900 K": [286, 495, 304, 113]}}, "conductivity_over_relaxation_time_1e18_per_ohm_m_s": {"300 K": [0.031, 0.31, 2.9, 23], "600 K": [0.026, 0.26, 2.6, 21], "900 K": [0.027, 0.23, 2.2, 19]}, "conductivity_over_relaxation_time_by_axis_1e18_per_ohm_m_s": {"a": {"300 K": [0.041, 0.41, 3.9, 31], "600 K": [0.035, 0.35, 3.4, 28], "900 K": [0.035, 0.3, 3.0, 26]}, "c": {"300 K": [0.011, 0.1, 0.96, 7.5], "600 K": [0.0085, 0.085, 0.82, 6.6], "900 K": [0.0097, 0.069, 0.67, 5.4]}}, "undoped_seebeck_coefficient_microvolt_per_K": {"600 K": -339, "900 K": -238}, "undoped_seebeck_coefficient_with_scattering_by_density_of_states_microvolt_per_K": {"600 K": -328, "900 K": -185}, "undoped_seebeck_coefficient_by_axis_microvolt_per_K": {"a": {"600 K": -186, "900 K": -128}, "c": {"600 K": -804, "900 K": -591}}, "undoped_conductivity_over_relaxation_time_1e18_per_ohm_m_s": {"600 K": 0.00022, "900 K": 0.016}, "undoped_conductivity_over_relaxation_time_by_axis_1e18_per_ohm_m_s": {"a": {"600 K": 0.00025, "900 K": 0.018}, "c": {"600 K": 0.00017, "900 K": 0.012}}, "undoped_carriers_of_each_sign_per_cm3": {"600 K": 3100000000000000.0, "900 K": 2.6e+17}, "fermi_level_below_the_valence_band_top_eV": {"300 K": [-0.11, -0.04, 0.02, 0.17], "600 K": [-0.27, -0.15, -0.03, 0.15], "900 K": [-0.46, -0.29, -0.1, 0.12]}, "conductivity_mass_in_electron_masses": {"300 K": [0.92, 0.92, 0.97, 1.2], "600 K": [1.1, 1.1, 1.1, 1.3], "900 K": [1.2, 1.2, 1.3, 1.5]}, "seebeck_mass_in_electron_masses": {"300 K": [1.9, 1.9, 1.9, 1.7], "600 K": [1.9, 1.9, 1.9, 1.9], "900 K": [1.9, 1.9, 1.9, 2.0]}, "highest_power_factor_over_relaxation_time_1e10_W_per_m_K2_s": {"300 K": 11, "600 K": 25, "900 K": 42}, "doping_at_that_power_factor_per_cm3": {"300 K": 2e+20, "600 K": 4e+20, "900 K": 1e+21}, "seebeck_coefficient_at_that_power_factor_microvolt_per_K": {"300 K": 151, "600 K": 158, "900 K": 151}, "gap_of_these_bands_eV": 1.15}, "structure": {"cell": {"a": 3.542, "c": 14.18}, "sites": [["Mo", "2c", "1/3", "2/3", 0.25], ["Te", "4f", "1/3", "2/3", 0.6234]], "relaxed_in": "r²SCAN+rVV10", "starting_structure": "a measured one from the Crystallography Open Database"}, "ground_state": {"method": "r²SCAN+rVV10", "program": "dft", "energy_above_hull_meV_per_atom": 0, "magnetic_order": "none"}, "notes_on_the_results": {"notes": ["The bands are r²SCAN's, corrected by a fit to HSE06's own levels at 40 k-points. Near the edges the fit misses a point that is left out of it by about 6 meV, on average.", "The bands have a gap of 1.15 eV.", "The sums count the calculated bands' states within 1.2 eV of the band edges, with BoltzTraP2's limit on the Fermi function's argument (fd._FD_XMAX) set to 60. For the second set, our script finds the mean squared velocity at each energy in bins of 0.005 meV, on up to eight randomly shifted k-meshes.", "BoltzTraP2 interpolated the bands from 273 k-points that symmetry leaves distinct, and misses further points near the edges by about 1 meV. The crystal's lattice planes lie up to 14.2 Å apart, so each k-point near a band edge was put on a line of 12 across the zone, at right angles to those planes. As a check, the sums were repeated with lines of half as many, and with a Fourier series that is smoother from one line to the next, each time with other random shifts. That changes the given tables of Seebeck coefficients and conductivities by 5% or less, with a coefficient's size taken as at least 86 μV/K and at most 500.", "The undoped crystal's own electrons and holes change the coefficient by 10 μV/K or more up to 10¹⁸ per cm³ at 900 K, and the second set's often at heavier doping and lower temperature too. Those values hang on the gap, and on giving electrons and holes the same relaxation time.", "The undoped values hang on the gap, and the coefficient above all on the assumption that electrons and holes have the same relaxation time. At 600 K they hold only for a perfect crystal, since a real one's defects can outnumber so few carriers. At 300 K so few carriers cross the gap that they aren't given."]}, "run_times": {"this_property": ["r²SCAN single point, 2 runs (6 atoms): 2 s (98 k-points) and 3 s (363 k-points) on 4 vCPUs (AMD EPYC).", "r²SCAN single point with band energies, 2 runs (6 atoms, 243 k-points): 3 s (bands at 14 k-points) and 7 s (bands at 91 k-points) on 4 vCPUs (AMD EPYC).", "r²SCAN+SOC single point with band energies, 4 runs (6 atoms, 128 k-points): from 12 s (bands at 32 k-points) to 1.8 min (bands at 85 k-points) on 16 vCPUs, summing to 4.1 min.", "r²SCAN+SOC single point with band energies, 2 runs (6 atoms, 128 k-points, bands at 10 k-points): 47 to 61 s each on 4 vCPUs.", "Gaussian-process model of a hybrid's correction to the bands, 3 runs: 1 s each on 4 vCPUs (AMD EPYC), summing to 3 s.", "HSE06+SOC single point with band energies, 2 runs (6 atoms, 50 k-points, light settings): 3.0 min (bands at 12 k-points) and 4.5 min (bands at 18 k-points) on 16 vCPUs (AMD EPYC).", "BoltzTraP2, band interpolation and Boltzmann transport, 3 runs (6 atoms, 10 bands): from 14 s (273 irreducible k-points) to 21 s (174 irreducible k-points) on 4 vCPUs (AMD EPYC), summing to 56 s.", "Together these used 3.3 vCPU-hours."]}}